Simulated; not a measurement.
{"material": "amorphous Ti₇₀Zr₂₂Cu₈", "nominal_atomic_percent": {"Cu": 8.0, "Ti": 70.0, "Zr": 22.0}, "how_its_cells_were_made": "The learned potential PET-MAD-S 1.6 cooled 6 melts of about 100 atoms (starting temperature 1500 to 1700 K) at 12 to 120 K/ps, with its pressure corrected to DFT's, to 45% of their starting temperature, and then to 300 K in a few ps. VASP, in r²SCAN at one k-point, without spin, then relaxed each glass's atoms and volume at 0 K. So fast a quench leaves more disorder than a real glass has, and the composition may really crystallise or unmix.", "cell": "Number 4 of 6. One cell's values scatter about the glass's.", "atoms_in_the_cell": {"Cu": 8, "Ti": 70, "Zr": 22}, "structure": {"method": "A learned potential's quench, relaxed in r²SCAN by VASP.", "cubic_cell_side_angstrom": 12.211, "positions_angstrom": {"Cu": [[7.19, 1.57, 5.41], [4.08, 0.73, 2.88], [8.88, 9.48, 1.92], [10.91, 9.69, 6.85], [0.27, 3.34, 12.02], [11.04, 7.63, 2.59], [4.61, 2.98, 8.09], [2.25, 11.83, 1.67]], "Ti": [[1.12, 0.54, 9.82], [5.97, 1.89, 0.36], [10.93, 8.59, 0.15], [3.52, 9.81, 6.38], [3.06, 7.08, 6.16], [11.6, 5.22, 9.91], [0.63, 10.42, 11.21], [0.4, 0.76, 0.27], [7.86, 3.06, 1.94], [3.68, 6.99, 1.9], [3.64, 7.11, 11.42], [6.54, 1.03, 7.99], [7.12, 6.35, 6.1], [9.44, 6.84, 10.8], [10.97, 12.17, 8.53], [2.24, 3.63, 6.61], [8.4, 11.32, 9.0], [11.1, 2.22, 10.26], [7.77, 5.92, 8.69], [12.1, 3.48, 7.94], [0.17, 5.25, 3.37], [0.76, 8.19, 7.5], [5.3, 9.42, 11.38], [10.26, 11.74, 11.14], [11.19, 11.87, 5.72], [11.44, 5.71, 0.59], [0.97, 9.93, 5.38], [6.94, 4.13, 4.44], [4.72, 1.82, 10.29], [7.76, 11.81, 0.69], [4.38, 4.22, 11.86], [1.75, 5.33, 11.29], [1.55, 7.67, 4.01], [10.45, 9.72, 4.1], [9.33, 2.6, 4.18], [5.07, 7.06, 4.14], [3.19, 11.67, 11.13], [2.0, 5.96, 8.54], [2.86, 5.14, 4.19], [6.62, 0.94, 2.94], [5.17, 7.77, 7.62], [5.02, 11.51, 1.04], [7.09, 3.63, 7.25], [6.12, 11.73, 10.47], [2.95, 2.03, 0.44], [1.04, 10.73, 8.1], [4.78, 4.91, 6.2], [2.84, 9.47, 0.49], [11.46, 3.01, 2.11], [0.71, 9.94, 2.67], [8.2, 9.3, 11.62], [10.78, 11.03, 1.34], [1.83, 2.58, 3.12], [0.51, 5.77, 6.2], [5.69, 10.63, 7.88], [9.84, 1.39, 0.85], [2.08, 4.64, 1.49], [6.13, 9.19, 5.51], [10.61, 6.77, 7.92], [8.74, 8.43, 6.63], [6.03, 8.46, 1.69], [6.92, 10.45, 3.21], [12.1, 0.46, 3.14], [5.35, 11.74, 5.21], [8.79, 6.92, 1.11], [1.19, 7.37, 1.16], [10.96, 7.42, 5.28], [9.41, 3.87, 8.92], [6.69, 3.86, 10.24], [0.9, 1.07, 7.15]], "Zr": [[9.15, 4.22, 11.88], [3.76, 9.78, 3.37], [7.28, 8.66, 9.09], [0.66, 7.74, 10.47], [8.26, 11.26, 6.08], [9.29, 0.03, 3.43], [4.43, 2.16, 5.54], [9.48, 1.77, 7.0], [3.53, 0.3, 8.01], [2.21, 3.04, 9.78], [6.24, 5.49, 1.83], [6.54, 6.69, 11.4], [2.3, 0.1, 4.72], [9.54, 5.1, 3.11], [10.44, 9.26, 9.44], [9.66, 4.83, 6.14], [4.75, 5.44, 9.15], [8.17, 7.72, 3.86], [8.22, 1.59, 10.41], [3.21, 9.2, 9.3], [12.03, 2.75, 5.03], [4.62, 3.29, 2.7]]}}, "density": {"method": "The volume that VASP's r²SCAN gave after the learned potential's quench.", "known_error": "Against 31 measured amorphous metals it was 3% high on average, and its root-mean-square error in a change was 9%.", "g_per_cm3": 5.35}, "resistivity": {"method": "Calculated by the Kubo–Greenwood formula, in r²SCAN without spin, by our plane-wave PAW DFT code, at 500 eV on a shifted 3×3×3 mesh. The formula's delta function is broadened to a half-width of 0.1 eV at 1/e of its height. The conductivity is averaged over the axes. The structure is VASP's relaxed one, with no thermal motion, so the temperature enters only by the Fermi function. Spin–orbit coupling, localisation beyond the cell, and a real sample's impurities, voids and surfaces are left out.", "known_error": "It narrowly missed our bar on 93 measured amorphous metals with under 40% of Mn, Fe and Co. It was about 10% low on average, and the root-mean-square error of the logarithm was 26% (32% among films), against 53% for one constant. By a split made afterwards, the 71 that are based on transition metals give 21% against 28%, with 83% of clearly different pairs in the right order, where our bar is 85%. All ten that measure over 300 µΩ cm came out at 0.4 to 0.7 of that. Only one of the 93 held nitrogen, and none was a boride or phosphide of an early transition metal.", "cautions": ["Some of these results are doubtful; see the notes after them."], "at_300_k_microohm_cm": 198.0, "at_other_broadenings_microohm_cm": {"0.05 eV": 212.0, "0.2 eV": 184.0, "0.4 eV": 167.0}, "notes_on_the_results": {"cautions": ["In this cell, the program found no broadening at which the conductivity is level at 300 K.", "Among the checked alloys that were calculated at 100 to 200 µΩ cm, one constant did as well as this method (22%), so a small difference from another such alloy may not be real."]}}, "density_of_states": {"method": "Our sums over the same levels, in r²SCAN without spin, by our plane-wave PAW DFT code, each broadened by exp(−x²/s²) with s = 0.15 eV, and counting both spins.", "known_error": "It wasn't checked against measurements. A measured Sommerfeld coefficient is larger than the bare one, by the electrons' coupling to vibrations and spins.", "at_the_fermi_level_per_ev_and_atom": 1.1}, "run_times": ["r²SCAN ground state and Kubo–Greenwood sums in our DFT code (100 atoms): 406 s on 16 vCPUs (AMD EPYC)."]}